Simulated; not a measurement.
{"formula": "MnNi7As2", "space_group": "I4/mmm", "property": "electric field gradients and quadrupole couplings", "method": {"name": "r²SCAN", "program": "our DFT code", "known_error": "In our tests on 74 crystals, none a known magnet or with a U, 83 quadrupole couplings lay typically 10% from the measured ones, but small ones can be far off, and in four salts with nearly degenerate d orbitals Fe's Mössbauer splittings were mostly 1.6 to 3 times too large."}, "notes": ["The gradients are for atoms at rest. Vzz is the tensor's principal value of largest size. A coupling is the size of eQVzz/h, for the isotope's tabulated quadrupole moment Q (Stone, IAEA, INDC(NDS)-0833, 2021). A site's number counts its element's sites in the structure's order.", "The gradients are those of the magnetic state, whose order, uneven filling of the orbitals or slight distortion can give a site a gradient or an asymmetry that the structure's symmetry forbids. Where it makes a site's atoms differ, the largest is given. An NQR line leaves out the hyperfine field of that order, which would split it.", "The remaining notes are on the crystal's structure and ground state.", "r²SCAN can give a metal moments that are too large, or that the real one lacks, and can choose the wrong order."], "caution": "Some of these results are doubtful; see the notes after them.", "structure": {"cell": {"a": 3.624, "c": 18.891}, "sites": [["Mn", "2a", 0, 0, 0], ["Ni", "2b", 0, 0, 0.5], ["Ni", "4d", 0, 0.5, 0.25], ["Ni", "8g", 0, 0.5, 0.0932], ["As", "4e", 0, 0, 0.3293]], "relaxed_in": "r²SCAN", "starting_structure": "a calculated one from the Alexandria database"}, "values": {"sites": {"Mn": {"Vzz_1e21_V_per_m2": -0.85, "asymmetry": 0.0, "isotope": "55Mn", "quadrupole_coupling_size_MHz": 6.75, "highest_NQR_line_MHz": 2.03}, "Ni1": {"Vzz_1e21_V_per_m2": -1.24, "asymmetry": 0.0, "isotope": "61Ni", "quadrupole_coupling_size_MHz": 4.87, "highest_NQR_line_MHz": 2.43}, "Ni2": {"Vzz_1e21_V_per_m2": 1.07, "asymmetry": 0.0, "isotope": "61Ni", "quadrupole_coupling_size_MHz": 4.21, "highest_NQR_line_MHz": 2.1}, "Ni3": {"Vzz_1e21_V_per_m2": -1.92, "asymmetry": 0.32, "isotope": "61Ni", "quadrupole_coupling_size_MHz": 7.53, "highest_NQR_line_MHz": 3.83}, "As": {"Vzz_1e21_V_per_m2": 0.18, "asymmetry": 0.0, "Vzz_axis": "along c", "isotope": "75As", "quadrupole_coupling_size_MHz": 1.37, "highest_NQR_line_MHz": 0.684}}}, "ground_state": {"method": "r²SCAN", "program": "our DFT code", "energy_above_hull_meV_per_atom": 49, "magnetic_order": "antiferromagnetic"}, "notes_on_the_results": {"notes": ["By Löwdin's projections, As's p orbital along the axis of Vzz holds 1.31 electrons, and the two across it 1.31 each on average. These counts move charge from anions to cations, so they compare only between sites with like neighbours, and to about 0.03 electron. In our tests an imbalance of under 0.2 electron followed the gradient poorly.", "The gradient at Ni1, Ni2 and Ni3 is less sure than the known error says. In our repeats of gradients over 0.3 × 10²¹ V/m² that passed our other checks, our DFT code's and VASP's sizes differed by over a quarter at 17 of 48 sites of Ni and 12 of 44 of Ir, against 4% of all others.", "At Mn, Ni1, Ni2 and Ni3, a coarser mesh of k-points may change the gradient by up to a quarter, or by 0.04 × 10²¹ V/m² where it is small."]}, "run_times": {"this_property": ["Our DFT code, r²SCAN single point with electric field gradients, 2 runs (20 atoms, spin-polarised): 89 s (392 k-points) and 2.5 min (784 k-points) on 16 vCPUs (AMD EPYC).", "Our DFT code, r²SCAN single point (20 atoms, 392 k-points, spin-polarised): 1.8 min on 16 vCPUs (AMD EPYC).", "Together these used 93 vCPU-minutes."]}}